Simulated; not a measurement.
{"formula": "CuMgO2", "space_group": "I4_1/amd", "property": "lattice thermal conductivity", "of": {"temperature_K": 600}, "method": {"name": "the phonons' Boltzmann equation with three-phonon, four-phonon and isotope scattering but none by spins, and wave-like tunnelling between branches, on forces from r²SCAN", "program": "The DFT code, phono3py 4.13 and FourPhonon 1.3, with our own scripts for the force constants", "known_error": "In our test of r²SCAN near 300 K on 7 crystals with such strongly damped phonons, it was typically a factor of 1.4 from the measured value, and mostly too low. None of those was a metal or a magnet, or held hydrogen."}, "notes": ["The crystal is taken as perfectly ordered, and any mixing of its elements on one kind of site, as in a solid solution, would usually lower the conductivity, and greatly if their masses differ widely.", "The conductivity is a mean over directions, for the perfect lattice as it is at 0 K, whether or not that survives to this temperature.", "The force constants were fitted to the forces in 48 randomly displaced supercells, with Born charges found by perturbation theory with PBEsol+U, on the crystal as relaxed in that, with a U of 7 eV on Cu.", "The strongest bonds set the cubic forces' share, which says little of a loosely held atom.", "The carriers' medians are weighted by the heat that each mode carries, and that of the free path needn't be the product of the other two. These medians follow whichever modes still carry the heat, so more scattering can raise them.", "The carriers' speed along a direction is only its part that way, and the figures that name no direction are of the mean.", "Branches are counted from the lowest at each wavevector.", "The phonons' mesh has 1,210 wavevectors, and a listed mode's share of the heat is that of all its equivalent wavevectors together. The modes nearest Γ also stand for the longer waves that the mesh misses, so their shares, and those of the lowest frequencies, depend on the mesh. The four-phonon rates are sampled at random, so the lifetime and share of a mode that is scattered mostly that way can be far off.", "Tunnelling between branches is in the conductivity, and is left out of the shares of the heat and of the medians.", "The heat capacity and the diffusivity too are the vibrations' alone.", "Wavevectors q are in the reciprocal axes of the conventional cell.", "The remaining notes are on the crystal's structure and ground state.", "r²SCAN can choose the wrong magnetic order, or give one to a crystal that really has none."], "caution": "Some of these results are doubtful; see the notes after them.", "values": {"conductivity_W_per_m_K": 9.2, "conductivity_by_axis_W_per_m_K": {"a": 12, "b": 12, "c": 4.3}, "isotopically_pure_conductivity_W_per_m_K": 9.2, "conductivity_in_100_nm_grains_W_per_m_K": 5.6, "conductivity_by_axis_within_one_100_nm_grain_W_per_m_K": {"a": 7.4, "b": 7.4, "c": 2.1}, "frequency_below_which_heat_is_carried_in_100_nm_grains_cm-1": {"50%": 139, "90%": 403}, "percent_of_heat_by_the_lowest_three_branches_in_100_nm_grains": 55, "lattice_thermal_diffusivity_mm2_per_s": 2.2, "isochoric_heat_capacity_MJ_per_m3_K": 4.07, "heat_carriers": {"median_free_path_nm": 43, "median_speed_km_per_s": 3.8, "median_lifetime_ps": 7.0, "percent_of_heat_capacity_that_carries_half_the_heat": 0.28}, "heat_carriers_along_the_best_direction": {"median_speed_km_per_s": 3.8, "median_lifetime_ps": 5.6, "percent_of_heat_capacity_that_carries_half_the_heat": 0.16}, "heat_carriers_along_the_worst_direction": {"median_speed_km_per_s": 3.5, "median_lifetime_ps": 48, "percent_of_heat_capacity_that_carries_half_the_heat": 0.04}, "frequency_below_which_heat_is_carried_cm-1": {"50%": 79, "90%": 359}, "percent_of_heat_by_frequency_cm-1": {"0 to 50": 38, "50 to 100": 25, "100 to 150": 11, "150 to 200": 10, "200 to 250": 2, "250 to 300": 1, "300 to 350": 3, "350 to 400": 4, "400 to 450": 4, "over 450": 3}, "percent_of_heat_by_branch": {"1": 18, "2": 40, "3": 15, "4": 4, "5": 3, "6": 4, "7 to 24": 16}, "modes_that_carry_the_most_heat": [{"branch": 2, "at": "q = (1/11, 0, 0)", "equivalent_wavevectors": 4, "frequency_cm-1": 40, "speed_km_per_s": 5.2, "lifetime_ps": 120, "percent_of_heat": 13.6}, {"branch": 2, "at": "q = (1/11, 0, 1/5)", "equivalent_wavevectors": 8, "frequency_cm-1": 48, "speed_km_per_s": 4.8, "lifetime_ps": 57, "percent_of_heat": 8.9}, {"branch": 1, "at": "q = (1/11, 0, 0)", "equivalent_wavevectors": 4, "frequency_cm-1": 29, "speed_km_per_s": 3.8, "lifetime_ps": 86, "percent_of_heat": 5.1}, {"branch": 2, "at": "q = (2/11, 0, 1/5)", "equivalent_wavevectors": 8, "frequency_cm-1": 83, "speed_km_per_s": 4.9, "lifetime_ps": 28, "percent_of_heat": 3.5}, {"branch": 2, "at": "q = (0, 0, 1/5)", "equivalent_wavevectors": 2, "frequency_cm-1": 27, "speed_km_per_s": 3.8, "lifetime_ps": 130, "percent_of_heat": 3.5}, {"branch": 1, "at": "q = (0, 0, 1/5)", "equivalent_wavevectors": 2, "frequency_cm-1": 27, "speed_km_per_s": 3.8, "lifetime_ps": 130, "percent_of_heat": 3.5}, {"branch": 2, "at": "q = (2/11, 0, 0)", "equivalent_wavevectors": 4, "frequency_cm-1": 78, "speed_km_per_s": 5.0, "lifetime_ps": 38, "percent_of_heat": 2.7}, {"branch": 3, "at": "q = (1/11, 1/11, 1/5)", "equivalent_wavevectors": 8, "frequency_cm-1": 100, "speed_km_per_s": 7.8, "lifetime_ps": 5.6, "percent_of_heat": 2.1}], "heat_capacity_weighted_anharmonic_linewidth_percent_of_frequency": 5.9, "that_linewidth_without_four_phonon_scattering_percent": 3.3, "cubic_forces_at_classical_thermal_displacements_percent_of_harmonic": 24, "four_phonon_percent_of_heat_carrying_phonons_scattering": 20, "tunnelling_percent_of_conductivity": 9}, "structure": {"origin_choice": 2, "cell": {"a": 4.013, "c": 9.468}, "sites": [["Cu", "4a", 0, 0.75, 0.125], ["Mg", "4b", 0, 0.25, 0.375], ["O", "8e", 0, 0.25, 0.1423]], "relaxed_in": "r²SCAN", "starting_structure": "a calculated one from the Alexandria database"}, "ground_state": {"method": "r²SCAN", "program": "dft", "energy_above_hull_meV_per_atom": 67, "magnetic_order": "antiferromagnetic"}, "notes_on_the_results": {"notes": ["The forces are those of the antiferromagnetic state that was calculated, at 0 K. Its spins then have less symmetry than the crystal, so the fit averages the force constants over their domains, and misses the harmonic forces by 0.9%. Heat that the spins carry is left out, and so is their scattering of phonons. That scattering would lower the lattice's part, above all where the spins are disordered. In our test at 300 K, MnF₂, MnO and MnTe, and NiO and Fe₂O₃ with a U, came out at 0.7 to 1.4 times their measured conductivities, but Cr₂O₃ at 3.4 times.", "The conductivity would be 31% higher without four-phonon scattering, and 1% lower in the relaxation-time approximation.", "Our own correction for the longest sound waves, which phono3py's mesh samples poorly, gives 16% of the conductivity.", "The grains' walls are taken to scatter every phonon. The conductivity in grains includes 0.83 W/(m K) of tunnelling, which was calculated again with the walls' scattering added to the modes' widths. The values by axis within one grain include tunnelling.", "Tunnelling isn't calculated again for the mean values without four-phonon scattering and with one isotope of each element, but is held at 0.82 W/(m K).", "By the fitted force constants, the lowest optical mode at Γ is 132 cm⁻¹, moving the atoms mostly along c, with 96% of its kinetic energy on Cu; and the lowest mode of the waves that double the cell, at the zone-boundary point q = (0, 0, 1), is 109 cm⁻¹, moving the atoms mostly along c, with 93% of its kinetic energy on Cu. A mode can be low because its atoms are heavy, so these shares needn't show which atom is held most loosely.", "At 600 K its phonons are strongly damped. Heat then also shifts their frequencies, which is left out, and can change the value by a third or more.", "A separate calculation of its harmonic spectrum, by frozen waves, found no imaginary mode at its own wavevectors.", "The remaining notes are on the crystal's structure and ground state.", "Another structure of this formula, one from the Materials Project in space group Cmme, lies 29 meV per atom below the crystal.", "Without a U, the gap in r²SCAN of a compound with moments on an open d shell can be several times too narrow."]}, "run_times": {"this_property": ["Drawing of randomly displaced supercells: 1 s on 4 vCPUs (Intel Xeon).", "r²SCAN single point, 52 runs (spin-polarised): from 13 s (48 atoms, 12 k-points) to 55 s (80 atoms, 18 k-points) on 16 vCPUs (AMD EPYC), summing to 22 min.", "PBEsol+U single point, 4 runs (16 atoms, spin-polarised): from 8 s (36 k-points, light settings) to 12 s (60 k-points) on 4 vCPUs (AMD EPYC), summing to 40 s.", "PBEsol+U single point (16 atoms, 240 k-points, spin-polarised): 12 s on 16 vCPUs (AMD EPYC).", "PBEsol+U search for the lowest filling of the orbitals, 2 runs (16 atoms, 3×3×3 k-mesh, spin-polarised, light settings): 5 to 10 s each on 4 vCPUs (AMD EPYC).", "PBEsol+U relaxation (16 atoms, 60 k-points, spin-polarised, 6 steps): 12 s on 16 vCPUs (AMD EPYC).", "PBEsol+U single point with band energies, 2 runs (16 atoms, 240 k-points, spin-polarised): 11 s (bands at 5 k-points) and 19 s (bands at 122 k-points) on 16 vCPUs (AMD EPYC).", "PBEsol+U DFPT permittivity and Born charges with their ground state (16 atoms, 144 k-points, further k-points of its own for the field's response, spin-polarised): 48 s on 16 vCPUs (AMD EPYC).", "phono3py and FourPhonon, phonon Boltzmann transport with three-phonon scattering and randomly sampled four-phonon processes, after a fit of force constants to given forces (8 atoms, 1,210 three-phonon q-points): 4.2 min on 16 vCPUs (Intel Xeon).", "Together these used 7.5 vCPU-hours."]}}